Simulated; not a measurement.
{"series": "Be in conducting borides, oxides and phosphides, on a metal's site", "what_changes": "the host", "about": "These values are gathered from the members' own records, and the series may have further members that aren't given here. A pair of members is compared in the methods that have both. The methods disagree on it if two put it in opposite orders, each by more than any stated margin, and it's otherwise too close to tell if one is within that margin. Signs are counted likewise. A percentage is null where the mean size is within the margin. Agreement between methods doesn't show that they're right.", "quantities": [{"quantity": "the solution energy from the guest's element, with the replaced atom going to its own pure element, in eV", "methods_and_checks": [{"for": ["TiB₂ (Ti site)", "ZrB₂ (Zr site)", "NbB₂ (Nb site)", "MoP (Mo site)", "HfB₂ (Hf site)", "TaB₂ (Ta site)", "IrO₂ (Ir site)"], "about": "Calculated in the DFT code at 0 K, at r²SCAN's structures, which began from a learned potential's search. The other methods are single points. These solution energies haven't been checked against measurements."}, {"for": ["RuO₂ (Ru site)"], "about": "The other methods are single points. These solution energies haven't been checked against measurements."}], "members": [{"member": "TiB₂ (Ti site)", "note": "Its own record lists a doubt.", "r²SCAN": 4.4, "PBEsol": 4.43, "RPBE": 4.1, "optB86b-vdW": 4.28}, {"member": "ZrB₂ (Zr site)", "note": "Its own record lists a doubt.", "r²SCAN": 4.5, "PBEsol": 4.6, "RPBE": 4.25, "optB86b-vdW": 4.46}, {"member": "NbB₂ (Nb site)", "note": "Its own record lists a doubt.", "r²SCAN": 2.43, "PBEsol": 2.59, "RPBE": 2.33, "optB86b-vdW": 2.41}, {"member": "MoP (Mo site)", "r²SCAN": 2.76, "PBEsol": 2.78, "RPBE": 2.55, "optB86b-vdW": 2.63}, {"member": "RuO₂ (Ru site)"}, {"member": "HfB₂ (Hf site)", "note": "Its own record lists a doubt.", "r²SCAN": 4.36, "PBEsol": 4.43, "RPBE": 4.03, "optB86b-vdW": 4.27}, {"member": "TaB₂ (Ta site)", "note": "Its own record lists a doubt.", "r²SCAN": 1.84, "PBEsol": 2.05, "RPBE": 1.74, "optB86b-vdW": 1.85}, {"member": "IrO₂ (Ir site)", "r²SCAN": -2.16, "PBEsol": -2.48, "RPBE": -2.59, "optB86b-vdW": -2.57}]}, {"quantity": "the migration barrier of the guest and a vacancy as a pair, along the easiest direction, in eV", "methods_and_checks": [{"for": ["TiB₂ (Ti site)", "ZrB₂ (Zr site)", "NbB₂ (Nb site)", "MoP (Mo site)", "HfB₂ (Hf site)", "TaB₂ (Ta site)", "IrO₂ (Ir site)"], "about": "Calculated in the DFT code at 0 K, at r²SCAN's structures, which began from a learned potential's search. The other methods are single points. In compounds, activation energies were on average 51% off the measured ones, and 9 of 10 were too high. That misses our mark for the values."}, {"for": ["RuO₂ (Ru site)"], "about": "The other methods are single points. In compounds, activation energies were on average 51% off the measured ones, and 9 of 10 were too high. That misses our mark for the values."}], "members": [{"member": "TiB₂ (Ti site)", "note": "Its own record lists a doubt.", "r²SCAN": 4.79, "PBEsol": 4.89, "RPBE": 4.53, "optB86b-vdW": 4.72}, {"member": "ZrB₂ (Zr site)", "note": "A host atom's hop limits the path, and atoms can take wrong sites well under its top. Cycles with two host atoms on wrong sites weren't tried, so the barrier is an upper bound. Its own record lists a doubt.", "r²SCAN": 4.45, "PBEsol": 4.47, "RPBE": 4.29, "optB86b-vdW": 4.42}, {"member": "NbB₂ (Nb site)", "note": "Its own record lists a doubt.", "r²SCAN": 5.28, "PBEsol": 5.4, "RPBE": 5.06, "optB86b-vdW": 5.18}, {"member": "MoP (Mo site)", "note": "A host atom's hop limits the path, and atoms can take wrong sites well under its top. Cycles with two host atoms on wrong sites weren't tried, so the barrier is an upper bound. Its own record lists a doubt.", "r²SCAN": 3.93, "PBEsol": 3.97, "RPBE": 3.71, "optB86b-vdW": 3.87}, {"member": "RuO₂ (Ru site)"}, {"member": "HfB₂ (Hf site)", "note": "Its own record lists a doubt.", "r²SCAN": 4.93, "PBEsol": 4.89, "RPBE": 4.66, "optB86b-vdW": 4.81}, {"member": "TaB₂ (Ta site)", "note": "Its own record lists a doubt.", "r²SCAN": 5.4, "PBEsol": 5.47, "RPBE": 5.06, "optB86b-vdW": 5.2}, {"member": "IrO₂ (Ir site)", "note": "Its own record lists a doubt.", "r²SCAN": 3.74, "PBEsol": 3.66, "RPBE": 3.22, "optB86b-vdW": 3.57}]}, {"quantity": "the activation energy at a fixed concentration of vacancies, in eV", "methods_and_checks": [{"for": ["TiB₂ (Ti site)", "ZrB₂ (Zr site)", "NbB₂ (Nb site)", "MoP (Mo site)", "HfB₂ (Hf site)", "TaB₂ (Ta site)", "IrO₂ (Ir site)"], "about": "Calculated in the DFT code at 0 K, at r²SCAN's structures, which began from a learned potential's search. The other methods are single points. In compounds, activation energies were on average 51% off the measured ones, and 9 of 10 were too high. That misses our mark for the values."}, {"for": ["RuO₂ (Ru site)"], "about": "The other methods are single points. In compounds, activation energies were on average 51% off the measured ones, and 9 of 10 were too high. That misses our mark for the values."}], "members": [{"member": "TiB₂ (Ti site)", "note": "Its own record lists a doubt.", "r²SCAN": 4.79, "PBEsol": 4.94, "RPBE": 4.53, "optB86b-vdW": 4.73}, {"member": "ZrB₂ (Zr site)", "note": "A host atom's hop limits the path, and atoms can take wrong sites well under its top. Cycles with two host atoms on wrong sites weren't tried, so the barrier is an upper bound. Its own record lists a doubt.", "r²SCAN": 4.29, "PBEsol": 4.44, "RPBE": 4.15, "optB86b-vdW": 4.26}, {"member": "NbB₂ (Nb site)", "note": "Its own record lists a doubt.", "r²SCAN": 4.76, "PBEsol": 5.08, "RPBE": 4.62, "optB86b-vdW": 4.73}, {"member": "MoP (Mo site)", "note": "A host atom's hop limits the path, and atoms can take wrong sites well under its top. Cycles with two host atoms on wrong sites weren't tried, so the barrier is an upper bound. Its own record lists a doubt.", "r²SCAN": 3.66, "PBEsol": 3.74, "RPBE": 3.44, "optB86b-vdW": 3.58}, {"member": "RuO₂ (Ru site)"}, {"member": "HfB₂ (Hf site)", "note": "Its own record lists a doubt.", "r²SCAN": 4.69, "PBEsol": 4.82, "RPBE": 4.45, "optB86b-vdW": 4.6}, {"member": "TaB₂ (Ta site)", "note": "Its own record lists a doubt.", "r²SCAN": 4.88, "PBEsol": 5.12, "RPBE": 4.59, "optB86b-vdW": 4.73}, {"member": "IrO₂ (Ir site)", "note": "Its own record lists a doubt.", "r²SCAN": 3.74, "PBEsol": 3.68, "RPBE": 3.2, "optB86b-vdW": 3.58}]}, {"quantity": "the binding energy of the lowest pair of the guest and a vacancy, positive where they attract, in eV", "methods_and_checks": [{"for": ["TiB₂ (Ti site)", "ZrB₂ (Zr site)", "NbB₂ (Nb site)", "MoP (Mo site)", "HfB₂ (Hf site)", "TaB₂ (Ta site)", "IrO₂ (Ir site)"], "about": "Calculated in the DFT code at 0 K, at r²SCAN's structures, which began from a learned potential's search. The other methods are single points. In compounds, activation energies were on average 51% off the measured ones, and 9 of 10 were too high. That misses our mark for the values."}, {"for": ["RuO₂ (Ru site)"], "about": "The other methods are single points. In compounds, activation energies were on average 51% off the measured ones, and 9 of 10 were too high. That misses our mark for the values."}], "members": [{"member": "TiB₂ (Ti site)", "note": "Its own record lists a doubt.", "r²SCAN": 0.01, "PBEsol": -0.06, "RPBE": 0.0, "optB86b-vdW": -0.01}, {"member": "ZrB₂ (Zr site)", "note": "A host atom's hop limits the path, and atoms can take wrong sites well under its top. Cycles with two host atoms on wrong sites weren't tried, so the barrier is an upper bound. Its own record lists a doubt.", "r²SCAN": 0.16, "PBEsol": 0.03, "RPBE": 0.14, "optB86b-vdW": 0.15}, {"member": "NbB₂ (Nb site)", "note": "Its own record lists a doubt.", "r²SCAN": 0.51, "PBEsol": 0.32, "RPBE": 0.44, "optB86b-vdW": 0.45}, {"member": "MoP (Mo site)", "note": "A host atom's hop limits the path, and atoms can take wrong sites well under its top. Cycles with two host atoms on wrong sites weren't tried, so the barrier is an upper bound. Its own record lists a doubt.", "r²SCAN": 0.27, "PBEsol": 0.23, "RPBE": 0.27, "optB86b-vdW": 0.29}, {"member": "RuO₂ (Ru site)"}, {"member": "HfB₂ (Hf site)", "note": "Its own record lists a doubt.", "r²SCAN": 0.23, "PBEsol": 0.07, "RPBE": 0.21, "optB86b-vdW": 0.21}, {"member": "TaB₂ (Ta site)", "note": "Its own record lists a doubt.", "r²SCAN": 0.52, "PBEsol": 0.34, "RPBE": 0.47, "optB86b-vdW": 0.48}, {"member": "IrO₂ (Ir site)", "note": "Its own record lists a doubt.", "r²SCAN": 0.01, "PBEsol": -0.01, "RPBE": 0.02, "optB86b-vdW": -0.01}]}]}